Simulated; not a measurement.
{"formula": "Sr2CuIn3", "space_group": "Fmmm", "property": "relaxed structure and formation energy", "method": {"name": "r²SCAN", "program": "dft", "known_error": "On alloys and other crystals with few anions or none in our tests, it missed measured formation enthalpies by 0.05 eV per atom and volumes by 1.5% on average. Its competing phases and elements may have used any of our builds. Put on one zero, their energies agreed within 0.13 meV per atom in nine of ten, but about one magnetic run in fifty ended in another state."}, "notes": ["The hull is built from a list of measured and predicted phases of these elements, in the same method. Most of those were relaxed by a learned potential and then loosely by DFT, which in a few left the potential's cell as it was.", "In our tests the cohesive energies of 22 transition metals missed by 0.4 eV per atom on average, and a compound carries its elements' errors in proportion.", "The states at the Fermi level are averaged over about 0.1 eV.", "A label such as Sr1 counts that element's sites, in the structure's order.", "The formation energy is relative to fcc Sr (ferromagnetic in r²SCAN, unlike the real metal; the moments lower that metal by about 8 meV per Sr atom), fcc Cu and tetragonal In."], "caution": "Some of these results are doubtful; see the notes after them.", "structure": {"cell": {"a": 8.248, "b": 9.758, "c": 16.927}, "sites": [["Sr", "8f", 0.25, 0.25, 0.25], ["Sr", "8g", 0.2489, 0, 0], ["Cu", "8i", 0, 0, 0.1672], ["In", "8i", 0, 0, 0.3254], ["In", "16m", 0, 0.2391, 0.0875]], "relaxed_in": "r²SCAN", "before_relaxation": {"source": "a guess, made by putting other elements into a known structure and scaling its cell", "space_group": "Fmmm", "cell": {"a": 9.121, "b": 9.313, "c": 16.146}, "sites": [["Sr", "8f", 0.25, 0.25, 0.25], ["Sr", "8g", 0.2415, 0, 0], ["Cu", "8i", 0, 0, 0.1668], ["In", "8i", 0, 0, 0.3306], ["In", "16m", 0, 0.2494, 0.0849]]}}, "values": {"formation_energy_eV_per_atom": -0.422, "energy_above_hull_meV_per_atom": 78, "cohesive_energy_eV_per_atom": 2.87, "band_gap_eV": 0.0, "states_at_fermi_level_per_eV_per_atom": 0.51, "unenhanced_sommerfeld_coefficient_mJ_per_K2_per_mol_of_atoms": 1.2, "density_g_per_cm3": 5.69, "volume_Å3_per_atom": 28.38, "magnetic_order": "none", "dimensions_of_bonding": 3, "is_polar": false, "nearest_neighbours_Å": {"Cu–In": 2.68, "Sr–In": 3.44}, "neighbours": {"Sr1": "8 In at 3.44 Å and 4 Cu at 3.49 Å", "Sr2": "10 In (4 at 3.44, 4 at 3.60 and 2 at 3.61 Å), 2 Cu at 3.50 Å and 2 Sr at 4.11 and 4.14 Å", "Cu": "3 In (1 at 2.68 and 2 at 2.70 Å) and 6 Sr (4 at 3.49 and 2 at 3.50 Å)", "In1": "1 Cu at 2.68 Å, 2 In at 2.94 Å and 6 Sr (4 at 3.44 and 2 at 3.61 Å)", "In2": "1 Cu at 2.70 Å, 2 In at 2.94 and 2.96 Å and 6 Sr (4 at 3.44 and 2 at 3.60 Å)"}, "lowest_mixture_of_other_formulas": [{"formula": "SrIn2", "space_group": "P6_3/mmc", "share_of_atoms": 0.538, "formation_energy_eV_per_atom": -0.621, "structure_is_from": "the Materials Project"}, {"formula": "SrIn", "space_group": "Fdd2", "share_of_atoms": 0.282, "formation_energy_eV_per_atom": -0.564, "structure_is_from": "the Materials Project"}, {"formula": "SrCu13", "space_group": "Fm-3c", "share_of_atoms": 0.179, "formation_energy_eV_per_atom": -0.031, "structure_is_by_analogy": true}], "energy_above_that_mixture_meV_per_atom": 78}, "notes_on_the_results": {"notes": ["DFT reaches this structure both by itself and after a learned potential has taken the relaxation's first steps. No distortion of lower symmetry was looked for, except any that an order of spins or orbitals brings, so the crystal may be unstable against one.", "Another structure of this formula, one from Alexandria in space group Cm, lies 28 meV per atom below the crystal. That structure has a formation energy of −0.449 eV per atom and 27.5 Å³ per atom, and is listed with 6 atoms in its primitive cell. On its own mesh of k-points, that structure's gap is zero in r²SCAN.", "No moments survive from a start with parallel spins."]}, "run_times": {"relaxation_and_ground_state": ["The learned potential PET-MAD, first guess at the structure, which DFT may not use (12 atoms): 11 s on 4 vCPUs (AMD EPYC).", "r²SCAN single point, 3 runs (12 atoms): from 17 s (32 k-points, spin-polarised) to 27 s (135 k-points, light settings) on 4 vCPUs (Intel Xeon), summing to 64 s.", "r²SCAN single point, 2 runs (12 atoms): 11 s (135 k-points, spin-polarised, light settings) and 12 s (252 k-points) on 16 vCPUs (Intel Xeon).", "r²SCAN relaxation (12 atoms, 128 k-points, 5 steps): 15 s on 16 vCPUs (Intel Xeon).", "r²SCAN relaxation, 2 runs (12 atoms): 29 s (48 k-points, 4 steps) and 42 s (45 k-points, 8 steps) on 4 vCPUs (Intel Xeon).", "r²SCAN single point with band energies (12 atoms, 128 k-points, bands at 137 k-points): 31 s on 16 vCPUs (Intel Xeon).", "Together these used 28 vCPU-minutes."]}}